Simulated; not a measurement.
{"formula": "Tl2Ca3Cl8", "space_group": "C2/m", "property": "refractive index and optical absorption", "method": {"name": "r²SCAN+rVV10 by independent particles, moved to HSE06's gap, without excitons, local fields, phonons or spin–orbit coupling", "program": "dft", "known_error": "In our tests on 54 crystals with direct gaps over 1.2 eV, it missed the refractive index measured below the gap by 3% on average, while Abbe numbers were about a quarter too high, and absorption near the edge was often only half the measured."}, "notes": ["The onsets share the error of HSE06's gap. In our tests on ten halides of Tl or Pb, HSE06 without spin–orbit coupling missed the measured gap by 0.3 eV on average, either way.", "In our tests on five halides of Tl or Pb, HSE06's gap with the coupling was 0.4 to 1.0 eV narrower than the measured one.", "Coordinates of k are in the reciprocal axes of the conventional cell.", "The remaining notes are on the crystal's structure and ground state.", "Without spin–orbit coupling, the gap in r²SCAN+rVV10 of a halide of Tl or Pb is typically about 10% too narrow.", "With spin–orbit coupling a gap in r²SCAN+rVV10 is usually too narrow, so it needn't be nearer the real one than the gap without."], "caution": "Some of these results are doubtful; see the notes after them.", "values": {"refractive_index_at_long_wavelengths": 1.73, "electronic_permittivity": 3.01, "refractive_index_at_589_nm": 1.77, "refractive_index_at_589_nm_by_polarisation": {"at 7° from c": 1.76, "along b": 1.76, "nearly perpendicular to the bc plane": 1.78}, "birefringence_at_long_wavelengths": 0.017, "birefringence_at_589_nm": 0.019, "abbe_number": 32, "onset_of_direct_absorption_at_1_per_μm_eV": 5.7, "onset_above_band_gap_eV": 0.06, "onset_of_direct_absorption_at_10_per_μm_eV": 5.81, "direct_absorption_at_589_nm_per_μm": 0, "efficiency_of_an_ideal_solar_cell_0.5_μm_thick_by_direct_absorption_percent": 0.0}, "structure": {"cell": {"a": 15.149, "b": 8.149, "c": 7.025, "beta": 108.77}, "sites": [["Tl", "4i", 0.2717, 0, 0.8376], ["Ca", "2a", 0, 0, 0], ["Ca", "4h", 0, 0.2585, 0.5], ["Cl", "4i", 0.1004, 0, 0.4041], ["Cl", "4i", 0.3865, 0, 0.5426], ["Cl", "8j", 0.1045, 0.23, 0.8945]], "relaxed_in": "r²SCAN+rVV10", "starting_structure": "a calculated one from the Alexandria database"}, "ground_state": {"method": "r²SCAN+rVV10", "program": "dft", "energy_above_hull_meV_per_atom": 44, "magnetic_order": "none"}, "notes_on_the_results": {"notes": ["Every transition is moved up by 0.56 eV, which makes the least direct gap 5.65 eV, as in HSE06. That is also its band gap, to within 0.02 eV.", "The transition across r²SCAN+rVV10's least direct gap, at the zone-boundary point k = (1, 0, 0), is allowed: its Kane energy 2|p|²/m is 2.41 eV, as a mean over polarisations.", "The polarisations' onsets lie close together: their spread, from where one reaches 1 per μm to where all do, is 0.07 eV.", "Up to 13 eV, the mean ε₂, smoothed by 0.1 eV, has peaks of 4.9 at 7.7 eV and 3.5 at 9.7 eV.", "Spin–orbit coupling, which is left out, narrows the least direct gap by 0.38 eV, and may move the onsets by as much."]}, "run_times": {"this_property": ["HSE06 single point with band energies (13 atoms, 16 k-points, bands at 7 k-points): 21 s on 16 vCPUs (Intel Xeon).", "r²SCAN+rVV10 single point with independent-particle optics (13 atoms, 48 k-points, 143 bands, k·p interpolation between the k-points): 3.2 min on 4 vCPUs (Intel Xeon).", "r²SCAN+rVV10 single point with independent-particle optics (13 atoms, 48 k-points, 1 k-point for the optics, 54 empty bands): 50 s on 4 vCPUs (Intel Xeon).", "Together these used 22 vCPU-minutes."]}}